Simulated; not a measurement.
{"formula": "C13H14FIN2", "space_group": "P-1", "property": "band gap under pressure", "method": {"name": "r²SCAN+rVV10, from cells of slightly less and more volume with the shape and atoms relaxed, at 0 K", "program": "dft", "known_error": "In our tests of r²SCAN on nine mostly stiff crystals without moments, the gap's dE/d ln V was on average 1.0 eV from the measured one and its dE/dP 7 meV per GPa, though a soft crystal's error per GPa can be many times that."}, "notes": ["Its molecules, chains or layers are only weakly bound to one another, so the modulus, and any slope per GPa, is rough.", "The slopes leave out spin–orbit coupling, which can change them.", "The remaining notes are on the crystal's structure and ground state.", "In a crystal of molecules, the gap in r²SCAN+rVV10 was typically 35 to 45% narrower than by G₀W₀ in our tests."], "caution": "Some of these results are doubtful; see the notes after them.", "structure": {"cell": {"a": 7.305, "b": 9.159, "c": 9.814, "alpha": 75.15, "beta": 85.22, "gamma": 79.27}, "sites": [["C", "2i", 0.0076, 0.1243, 0.3031], ["C", "2i", 0.0396, 0.1782, 0.9062], ["C", "2i", 0.0263, 0.696, 0.3802], ["C", "2i", 0.043, 0.603, 0.7888], ["C", "2i", 0.0811, 0.2559, 0.2285], ["C", "2i", 0.1392, 0.775, 0.1427], ["C", "2i", 0.1553, 0.2571, 0.666], ["C", "2i", 0.1885, 0.195, 0.8087], ["C", "2i", 0.1761, 0.7117, 0.2834], ["C", "2i", 0.1758, 0.8599, 0.6474], ["C", "2i", 0.2243, 0.6016, 0.736], ["C", "2i", 0.3333, 0.3857, 0.1094], ["C", "2i", 0.384, 0.1007, 0.2035], ["H", "2i", -0.0013, 0.4956, 0.8416], ["H", "2i", 0.0604, 0.1301, 1.0178], ["H", "2i", 0.0525, 0.6469, 0.491], ["H", "2i", 0.0917, 0.011, 0.3232], ["H", "2i", 0.2319, 0.9609, 0.5889], ["H", "2i", 0.2457, 0.4585, 0.0245], ["H", "2i", 0.3299, 0.1594, 0.845], ["H", "2i", 0.3183, 0.6762, 0.3174], ["H", "2i", 0.3198, 0.493, 0.7496], ["H", "2i", 0.3371, 0.0192, 0.1551], ["H", "2i", 0.3437, 0.4517, 0.1863], ["H", "2i", 0.3948, 0.0491, 0.3168], ["H", "2i", 0.4719, 0.3543, 0.065], ["H", "2i", 0.5221, 0.1185, 0.1602], ["N", "2i", 0.2588, 0.2469, 0.175], ["N", "2i", 0.294, 0.7263, 0.6659], ["I", "2i", 0.3823, 0.277, 0.5177], ["F", "2i", 0.2851, 0.7919, 0.0483]], "relaxed_in": "r²SCAN+rVV10", "starting_structure": "a measured one from the Crystallography Open Database"}, "values": {"gap_slope_with_pressure_meV_per_GPa": -81.5, "gap_slope_with_log_volume_eV": 0.86, "least_direct_gap_slope_with_log_volume_eV": 0.78, "hydrostatic_bulk_modulus_GPa": 10.6}, "ground_state": {"method": "r²SCAN+rVV10", "program": "dft", "energy_above_hull_meV_per_atom": 258, "band_gap_eV": 3.33, "band_gap_with_spin_orbit_eV": 3.33, "magnetic_order": "none"}, "notes_on_the_results": {"notes": ["With 2% less and more volume (steps of 0.02 in ln V), and the shape and atoms relaxed, the pressure changes by +0.23 and −0.19 GPa, which is a bulk modulus of 10.6 GPa. Each 1% of volume changes a by 0.29%, b by 0.43% and c by 0.32%, and the angles too.", "The r²SCAN+rVV10 gap changes by −17 meV when squeezed and by +17 meV when stretched, so dE/d ln V is 0.86 eV and dE/dP is −81.5 meV per GPa.", "The least direct gap changes by −16 meV when squeezed and by +15 meV when stretched, so its dE/d ln V is 0.78 eV and its dE/dP is −73.3 meV per GPa.", "A slope of under 1 eV in the volume is within the method's error, so even its sign is unsure."]}, "run_times": {"this_property": ["r²SCAN+rVV10 relaxation in a fixed cell, 11 runs (62 atoms, 72 k-points): from 21 s (1 step) to 3.1 min (10 steps) on 16 vCPUs, summing to 15 min.", "r²SCAN+rVV10 single point with band energies, 3 runs (62 atoms, 18 k-points, bands at 68 k-points): 14 to 35 s each on 16 vCPUs, summing to 77 s.", "Together these used 4.4 vCPU-hours."]}}